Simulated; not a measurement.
{"formula": "Mg6AuBi2", "space_group": "P-62m", "property": "Mössbauer parameters", "of": {"nucleus": "197Au"}, "method": {"name": "r²SCAN", "program": "dft", "known_error": "Those of linear gold(I) were 11 to 38% too small, and those of square-planar gold(III) up to 1.9 mm/s off, most of all where the measured one is near zero."}, "notes": ["Spin–orbit coupling is left out, which can move the gradients at and beside Au and Bi. In our tests it moved some heavy elements' by next to nothing, and Bi's in Bi₂Se₃ by over half.", "The line was fitted to shifts from −1.47 to +2.45 mm/s, so one outside that range may be further off."], "values": {"sites": {"Au": {"isomer_shift_mm_per_s": null, "quadrupole_splitting_mm_per_s": 2.3, "Vzz_1e21_V_per_m2": 21.7, "asymmetry": 0, "Vzz_axis": "along c"}}}, "structure": {"cell": {"a": 7.615, "c": 4.187}, "sites": [["Mg", "3f", 0.3662, 0, 0], ["Mg", "3g", 0.7643, 0, 0.5], ["Au", "1a", 0, 0, 0], ["Bi", "2d", "1/3", "2/3", 0.5]], "relaxed_in": "r²SCAN", "starting_structure": "a calculated one from the Alexandria database"}, "ground_state": {"method": "r²SCAN", "program": "dft", "energy_above_hull_meV_per_atom": 15, "magnetic_order": "none"}, "notes_on_the_results": {"notes": ["The parameters are for atoms at rest. Velocities are for the γ ray of 77.3 keV. The splitting has the sign of eQVzz, for the ground level's tabulated quadrupole moment Q of +547 mb (Stone, IAEA, INDC(NDS)-0833, 2021).", "At Au the isomer shift comes out as +5.20 mm/s.", "By Löwdin's projections in the DFT code, Au's d orbitals hold 9.80 electrons, and dxy + dx²−y² − (dxz + dyz)/2 − dz² is 0.00, with z along the axis of Vzz. These counts move charge from anions to cations, so they compare only between sites with like neighbours, and to about 0.03 electron. A positive imbalance makes Vzz more positive, but uneven p orbitals, which aren't counted, often outweigh it.", "The isomer shift is against a source in Pt, from the density at the nucleus by a straight line that is fitted to the measured shifts of 12 sites. It misses those by nearly a fifth of their range, so the shift isn't given as a value."]}, "run_times": {"this_property": ["r²SCAN single point with electric field gradients (9 atoms, 2,420 k-points): 75 s on 4 vCPUs (Intel Xeon).", "r²SCAN single point with electric field gradients on a coarser k-mesh as a check (9 atoms, 1,215 k-points): 54 s on 4 vCPUs (Intel Xeon).", "r²SCAN single point (9 atoms, 588 k-points): 34 s on 4 vCPUs (AMD EPYC).", "Together these used 11 vCPU-minutes."]}}